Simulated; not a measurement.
{"film": "amorphous Ga₂O₃", "defect": "one added H", "series": "Added H atoms in amorphous Ga₂O₃, from site to site", "method": "Plane-wave PAW DFT in our DFT code, at the one k-point (¼, ¼, ¼) and at the film's own fixed lattice. r²SCAN found the structures, with the middle of a smooth cutoff at 330 eV in the searches and then at 540 eV. HSE06, DD-PBE0 and HISS are single points at those structures, at 510 eV. DD-PBE0 has 1/ε∞ = 0.307 of exact exchange, by the film's calculated ε∞, and HISS is a double range-separated hybrid. An even number of electrons was relaxed without spin, and then tested for a lower magnetic state in r²SCAN, but in the hybrids only at saddles with a narrow gap. \"HSE06, relaxed\" is no single point, but has each structure converged again in HSE06. At each charge DFT relaxed starting structures about the site, and for a full shell that stayed there a learned potential proposed more. The lowest form at the site was taken, which needn't be the lowest in the cell. Where hops were searched, it then settled, step by step, into any lower minimum that it reaches with its electrons kept, either over less than 0.2 eV or, if that minimum is no hop away, by a way no higher than its lowest hop. Values are for the settled form unless they say otherwise. H was searched throughout one sphere, of radius 3.5 Å about an O, so its forms lie at different places. At +1 it's a hydroxyl. At −1 it was searched as H⁻ on metal, and separately as a hydroxyl beside two electrons that metals trap within 4.2 Å of the H, and a level takes the lower of those in each method unless it says otherwise. That second search mostly began by drawing two metals together as the O between them made way. It had no learned potential, hops or settling, so how fast its form arises is unknown, and charge 0 wasn't started from it. A hop moves an O or H by over 1.5 Å to another site, or changes what an H is bonded to. It keeps any trapped electrons at every minimum and saddle on its way, and in r²SCAN has a barrier back of at least 0.15 eV. Its barrier is r²SCAN's highest saddle over the start, with no zero-point energy or correction for images. Where it has several, those within 0.1 eV of that one were tested too, and some lower ones, as where its prefactor is large. Its rate adds the waiting time over any of them that lengthens the wait by a quarter or more in some method. An untested one may still be the slowest. A rate is along that one way, and counts no time in any minimum but the start. A hop's end may fall further. A single hop may be undone, so these aren't the activation energies of diffusion. Climbing-image nudged elastic bands (NEBs) ran towards the likeliest neighbouring minima. A saddle was sought at each hump, and any that converged was relaxed down both sides, until saddles, or NEBs with no hump, joined the two ends, or a few rounds had run. The lowest hops found are given, with each sort of end in turn. Rates are from harmonic transition-state theory with quantum modes and no thermal expansion, times Skodje and Truhlar's tunnelling factor for a parabolic barrier. A prefactor is one saddle's rate divided by exp(−barrier/kT), so it includes the zero-point energy, which the barrier leaves out. Every method's rate has r²SCAN's prefactor, in which any other mode within 15 cm⁻¹ of zero counts as 15. The modes are the whole cell's, at the lower cutoff. Structures and charges are r²SCAN's. In, Ga and Zn count as bonded to O within 2.65, 2.35 and 2.5 Å, and to H within 2.45, 2.2 and 2.25. A bond to O is broken or made if it passes that by 0.15 Å on both sides. Coordinates are in Å from the O, the vacant site, the H or the middle of two H.", "film's_making": "The film is modelled by 8 cubic, periodic and stoichiometric cells of 180 atoms, with no surface and no hydrogen of their own. A learned potential cooled each from a melt, at 10 K/ps from 1,900 to 700 K, at no pressure. r²SCAN relaxed the cells to zero pressure, though a cube keeps a shear stress of about 1 GPa, and aged them: it put a vacancy (neutral, and +2) or a proton at each O, or a hydride beside each metal atom, relaxed, undid that and relaxed again, and kept any form that was over 0.04 eV lower with no O–O or metal–metal bond. A wider search can still find lower ones. A sputtered or ALD film isn't made so, and its structure may differ.", "known_errors": "At 34 sites r²SCAN's search was repeated with twice the effort and another seed. Of their 50 lowest barriers, 37 stayed within 0.05 eV. The rest moved by a median of 24%, and three several-fold, mostly as the defect began in another form. At the full cutoff and with opposite finite differences, 12 hops' r²SCAN prefactors moved by 0.08 of a decade (root mean square; 20%), but the harmonic approximation itself wasn't tested. Converged again in cells eight times as large, in r²SCAN at the lower cutoff, 61 barriers moved by 0.10 eV (root mean square; 12% of their mean), and most where the defect rearranges the film widely. Nine more had saddles whose filled level lay over r²SCAN's conduction edge or within 0.3 eV of it, and at least four of those ionised. Even with their electrons kept at the defect, the nine fell by 25% on average (17% in HSE06 at those structures), and two by over 75%. At the same structures, 31 r²SCAN barriers differed in VASP by 0.05 eV (root mean square; 6%). Against the RPA at the same structures, 36 barriers of defects with H were on average 12% lower in r²SCAN, and 7 to 8% in HSE06 and DD-PBE0, while HISS's scattered by 12%. For 24 of bare vacancies, the root mean square difference was 5% in HSE06 and DD-PBE0, 10% in r²SCAN and 14% in HISS. ", "lab_check": "We found no measurement of single hops in a film, or of H⁻'s, so only H⁺'s long-range diffusion was tested. For H⁺ in crystalline In₂O₃, HSE06's diffusivity at 450 °C was 6 times the measured one, within our bar of 30 times, but its activation energy was 44% (0.21 eV) too high, which misses our bar of 25%. In amorphous InGaZnO₄, HSE06's diffusivity (a geometric mean of eight cells) was off from four measured ones by a factor of 12 (from the logarithms' root mean square), within the bar of 30, being about 12 times too low at 100 °C and 19 times too high at 400. Its activation energy was 54% (0.44 eV) over the slope through those four, which misses the bar of 25%, and the other methods' were 46 to 68% over. The search was widened after the first comparison, in which HSE06 had a factor of 14 and 61%. The four are from one study, by way of a later paper's figure, of films rich in H whose ratio we took to be 1:1:1, and don't lie on one line: deuterium's slope up to 200 °C is 0.89 eV, and H's from 300 °C is 1.29. In crystalline ZnO, where we set no bar as measured slopes disagree, HSE06's diffusivity at 300 °C was about 85 times two measured ones, which traps may lower. Models of films' anneals and transistors' drift that were built on like calculations have missed their tests against measurements.", "cell": {"atoms": "Ga72 O108", "side_Å": 12.96, "film's_density_g/cm³": 5.26}, "site": "cell 8, site 156, an O that was chosen at random, apart from its cell's others", "charges": [{"charge": "+1", "start": {"hydrogen_is": "a hydroxyl", "hydrogen": [{"nearest_O_Å": 0.987, "next_O_Å": 1.88, "between_those_O_Å": 2.86, "nearest_O's_metals": "Ga at 1.95 Å (5 O), Ga at 1.97 Å (6 O)", "Bader_charge_e": 0.6}]}, "search": "32 relaxations at neighbouring places, 56 NEBs and 64 saddles, after pooling with another search in this cell", "hops": [{"hop": "the proton moves to another O", "saddles_on_the_way": 2, "H_moves_Å": [3.57], "film's_change": {"furthest_move": "O by 0.97 Å", "move_over_0.5_Å": "1 O", "bonds_broken": "1 Ga–O", "bonds_made": "1 Ga–O"}, "saddle": {"its_unstable_mode_moves_most": "H", "hydrogen": [{"nearest_O_Å": 1.17, "next_O_Å": 1.22, "between_those_O_Å": 2.35, "nearest_O's_metals": "Ga at 1.87 Å (5 O), Ga at 1.89 Å (4 O)", "Bader_charge_e": 0.63}], "atoms_within_3.5_Å_of_the_moving_H_xyz": "H 0.00 0.00 0.00; O 0.23 1.11 -0.27; O -0.28 -1.17 -0.18; Ga -2.01 -0.76 -0.58; Ga 1.15 0.58 -1.83; Ga 0.40 -2.45 1.03; O -0.35 -1.27 2.52; Ga -0.59 2.59 -1.05; O -2.69 -0.08 1.01; O 2.79 0.06 -1.23; O 0.32 -0.64 -2.97; O -2.24 0.33 -2.09; O 2.40 1.23 1.58; Ga -1.91 -0.29 2.74; O -2.15 2.56 0.35; O 2.16 -1.72 1.92; O 0.65 2.26 -2.52", "imaginary_wavenumber_cm⁻¹": 466}, "end": {"hydrogen_is": "a hydroxyl", "hydrogen": [{"nearest_O_Å": 0.964, "next_O_Å": 2.23, "between_those_O_Å": 2.57, "nearest_O's_metals": "Ga at 1.96 Å (5 O), Ga at 2.01 Å (5 O)", "Bader_charge_e": 0.59}]}, "end_over_the_start_eV": {"r²SCAN": 0.1, "HSE06": 0.14, "DD-PBE0": 0.16, "HISS": 0.16, "HSE06, relaxed": 0.13}, "barrier_eV": {"r²SCAN": 0.45, "HSE06": 0.42, "DD-PBE0": 0.45, "HISS": 0.43, "HSE06, relaxed": 0.42}, "barrier's_range_across_methods": {"eV": 0.03, "percent_of_their_mean": 7}, "zero-point_change_eV": -0.14, "other_saddles_that_slow_it": [{"over_r²SCAN's_highest_eV": {"r²SCAN": -0.17, "HSE06": -0.16, "DD-PBE0": -0.18, "HISS": -0.19}, "imaginary_wavenumber_cm⁻¹": 204, "zero-point_change_eV": -0.04, "prefactor_THz": {"100 °C": 150.0, "250 °C": 150.0, "400 °C": 150.0}}], "rates": {"100 °C": {"prefactor_THz": 8000.0, "log10_of_the_rate_per_second": {"r²SCAN": 9.8, "HSE06": 10.0, "DD-PBE0": 9.8, "HISS": 10.1, "HSE06, relaxed": 10.1}, "range_in_decades": 0.4, "H's_rate_over_D's": 3.0}, "250 °C": {"prefactor_THz": 2900.0, "log10_of_the_rate_per_second": {"r²SCAN": 11.0, "HSE06": 11.2, "DD-PBE0": 11.0, "HISS": 11.3, "HSE06, relaxed": 11.3}, "range_in_decades": 0.3, "H's_rate_over_D's": 2.1}, "400 °C": {"prefactor_THz": 1700.0, "log10_of_the_rate_per_second": {"r²SCAN": 11.7, "HSE06": 11.8, "DD-PBE0": 11.7, "HISS": 11.9, "HSE06, relaxed": 11.9}, "range_in_decades": 0.2, "H's_rate_over_D's": 1.7}}, "notes": ["Its prefactor is unusually large, as the modes are much softer at the saddle. The harmonic rate may be too high.", "Its rates, and H's over D's (in r²SCAN), count the other saddle given too, while the barrier and the prefactor beside them are those of r²SCAN's highest alone. A height over it is from single points at both saddles, as the search left them, with spin tested only at a narrow gap. Relaxed HSE06 takes HSE06's."]}, {"hop": "the proton moves to another O", "saddles_on_the_way": 3, "at_the_highest": "H turns on its O", "H_moves_Å": [2.75], "film's_change": {"furthest_move": "Ga by 1.02 Å", "move_over_0.5_Å": "3 Ga and 3 O", "bonds_broken": "4 Ga–O", "bonds_made": "3 Ga–O"}, "saddle": {"its_unstable_mode_moves_most": "H", "hydrogen": [{"nearest_O_Å": 0.972, "next_O_Å": 2.27, "between_those_O_Å": 3.17, "nearest_O's_metals": "Ga at 1.86 Å (4 O), Ga at 1.94 Å (4 O)", "Bader_charge_e": 0.61}], "atoms_within_3.5_Å_of_the_moving_H_xyz": "H 0.00 0.00 0.00; O -0.12 0.93 -0.27; O -0.52 -2.21 -0.03; O 2.11 -0.72 -0.54; Ga 0.78 -1.84 -1.19; Ga -1.83 1.17 -0.96; Ga 0.82 2.04 1.01; O -0.71 -0.53 2.40; O -0.54 -1.19 -2.38; Ga -0.14 -2.47 1.69; Ga -1.96 0.84 2.12; O -0.59 2.19 2.21; O 2.43 1.40 1.52; O -2.93 -0.30 -1.29; O -2.69 1.86 0.54; Ga 3.31 0.42 0.25", "imaginary_wavenumber_cm⁻¹": 138}, "end": {"hydrogen_is": "a hydroxyl", "hydrogen": [{"nearest_O_Å": 0.994, "next_O_Å": 1.66, "between_those_O_Å": 2.58, "nearest_O's_metals": "Ga at 1.85 Å (4 O), Ga at 1.91 Å (4 O)", "Bader_charge_e": 0.64}]}, "end_over_the_start_eV": {"r²SCAN": 0.39, "HSE06": 0.35, "DD-PBE0": 0.34, "HISS": 0.34, "HSE06, relaxed": 0.35}, "barrier_eV": {"r²SCAN": 0.73, "HSE06": 0.7, "DD-PBE0": 0.68, "HISS": 0.67, "HSE06, relaxed": 0.7}, "barrier's_range_across_methods": {"eV": 0.07, "percent_of_their_mean": 9}, "zero-point_change_eV": 0.0, "other_saddles_that_slow_it": [{"over_r²SCAN's_highest_eV": {"r²SCAN": -0.08, "HSE06": -0.02, "DD-PBE0": 0.05, "HISS": 0.2}, "imaginary_wavenumber_cm⁻¹": 397, "zero-point_change_eV": -0.12, "prefactor_THz": {"100 °C": 90.0, "250 °C": 35.0, "400 °C": 21.0}}], "rates": {"100 °C": {"prefactor_THz": 5.5, "log10_of_the_rate_per_second": {"r²SCAN": 2.9, "HSE06": 3.3, "DD-PBE0": 3.5, "HISS": 2.2, "HSE06, relaxed": 3.3}, "range_in_decades": 1.3, "H's_rate_over_D's": 1.2}, "250 °C": {"prefactor_THz": 6.3, "log10_of_the_rate_per_second": {"r²SCAN": 5.7, "HSE06": 6.0, "DD-PBE0": 6.1, "HISS": 5.2, "HSE06, relaxed": 6.0}, "range_in_decades": 0.9, "H's_rate_over_D's": 1.1}, "400 °C": {"prefactor_THz": 6.8, "log10_of_the_rate_per_second": {"r²SCAN": 7.3, "HSE06": 7.5, "DD-PBE0": 7.5, "HISS": 6.8, "HSE06, relaxed": 7.5}, "range_in_decades": 0.7, "H's_rate_over_D's": 1.1}}, "notes": ["Its rates, and H's over D's (in r²SCAN), count the other saddle given too, while the barrier and the prefactor beside them are those of r²SCAN's highest alone. A height over it is from single points at both saddles, as the search left them, with spin tested only at a narrow gap. Relaxed HSE06 takes HSE06's."]}, {"hop": "the proton moves to another O", "saddles_on_the_way": 3, "H_moves_Å": [3.2], "film's_change": {"furthest_move": "Ga by 0.86 Å", "move_over_0.5_Å": "3 Ga and 3 O", "bonds_broken": "3 Ga–O", "bonds_made": "3 Ga–O"}, "saddle": {"its_unstable_mode_moves_most": "H", "hydrogen": [{"nearest_O_Å": 1.07, "next_O_Å": 1.44, "between_those_O_Å": 2.39, "nearest_O's_metals": "Ga at 1.89 Å (4 O), Ga at 1.97 Å (4 O), Ga at 2.12 Å (4 O)", "Bader_charge_e": 0.62}], "atoms_within_3.5_Å_of_the_moving_H_xyz": "H 0.00 0.00 0.00; O -0.27 -0.96 -0.39; O 0.38 1.34 -0.34; Ga -1.97 -0.22 -0.75; Ga 1.24 -0.68 -1.62; Ga 1.85 1.17 0.73; O 1.42 -0.28 2.02; O -2.47 0.32 0.92; O 2.60 -0.04 -0.55; O -2.04 1.41 -1.54; Ga -0.72 2.77 -0.89; Ga 0.06 -3.05 -0.32; O 1.42 -2.55 -1.40; O 0.73 -0.19 -3.23; O 1.02 2.45 2.20; O -2.59 -1.75 -1.51", "imaginary_wavenumber_cm⁻¹": 585}, "end": {"hydrogen_is": "a hydroxyl", "hydrogen": [{"nearest_O_Å": 0.989, "next_O_Å": 1.85, "between_those_O_Å": 2.78, "nearest_O's_metals": "Ga at 1.90 Å (4 O), Ga at 2.01 Å (5 O), Ga at 2.13 Å (4 O)", "Bader_charge_e": 0.63}]}, "end_over_the_start_eV": {"r²SCAN": 0.44, "HSE06": 0.44, "DD-PBE0": 0.45, "HISS": 0.48, "HSE06, relaxed": 0.44}, "barrier_eV": {"r²SCAN": 1.09, "HSE06": 1.08, "DD-PBE0": 1.09, "HISS": 1.14, "HSE06, relaxed": 1.08}, "barrier's_range_across_methods": {"eV": 0.06, "percent_of_their_mean": 5}, "zero-point_change_eV": -0.07, "rates": {"100 °C": {"prefactor_THz": 180.0, "log10_of_the_rate_per_second": {"r²SCAN": -0.5, "HSE06": -0.3, "DD-PBE0": -0.5, "HISS": -1.1, "HSE06, relaxed": -0.3}, "range_in_decades": 0.8, "H's_rate_over_D's": 2.8}, "250 °C": {"prefactor_THz": 100.0, "log10_of_the_rate_per_second": {"r²SCAN": 3.5, "HSE06": 3.6, "DD-PBE0": 3.5, "HISS": 3.1, "HSE06, relaxed": 3.6}, "range_in_decades": 0.6, "H's_rate_over_D's": 2.1}, "400 °C": {"prefactor_THz": 75.0, "log10_of_the_rate_per_second": {"r²SCAN": 5.7, "HSE06": 5.8, "DD-PBE0": 5.7, "HISS": 5.4, "HSE06, relaxed": 5.8}, "range_in_decades": 0.4, "H's_rate_over_D's": 1.9}}}, {"hop": "the proton moves to another O", "saddles_on_the_way": 4, "H_moves_Å": [3.46], "film's_change": {"furthest_move": "Ga by 1.57 Å", "move_over_0.5_Å": "3 Ga and 2 O", "bonds_broken": "5 Ga–O", "bonds_made": "5 Ga–O"}, "saddle": {"its_unstable_mode_moves_most": "H", "hydrogen": [{"nearest_O_Å": 1.27, "next_O_Å": 1.29, "between_those_O_Å": 2.54, "nearest_O's_metals": "Ga at 1.85 Å (4 O), Ga at 1.90 Å (4 O)", "Bader_charge_e": 0.62}], "atoms_within_3.5_Å_of_the_moving_H_xyz": "H 0.00 0.00 0.00; O 0.41 -0.70 0.98; O -0.15 0.88 -0.93; O -0.98 -1.65 -1.31; Ga 1.68 1.26 -1.01; Ga 0.64 0.58 2.28; O 1.96 -0.46 -1.66; O 0.30 2.25 1.48; Ga 0.44 -1.22 -2.42; Ga 1.20 -2.43 1.09; O 2.58 1.30 0.60; Ga -2.54 -0.77 -1.51; Ga -1.47 2.19 -1.62; O -3.24 -0.15 0.07", "imaginary_wavenumber_cm⁻¹": 1355}, "end": {"hydrogen_is": "a hydroxyl", "hydrogen": [{"nearest_O_Å": 0.987, "next_O_Å": 1.83, "between_those_O_Å": 2.77, "nearest_O's_metals": "Ga at 1.89 Å (4 O), Ga at 1.90 Å (4 O)", "Bader_charge_e": 0.64}]}, "end_over_the_start_eV": {"r²SCAN": 0.22, "HSE06": 0.22, "DD-PBE0": 0.23, "HISS": 0.28, "HSE06, relaxed": 0.21}, "barrier_eV": {"r²SCAN": 1.26, "HSE06": 1.29, "DD-PBE0": 1.33, "HISS": 1.42, "HSE06, relaxed": 1.28}, "barrier's_range_across_methods": {"eV": 0.16, "percent_of_their_mean": 12}, "zero-point_change_eV": -0.13, "other_saddles_that_slow_it": [{"over_r²SCAN's_highest_eV": {"r²SCAN": -0.13, "HSE06": -0.13, "DD-PBE0": -0.15, "HISS": -0.17}, "imaginary_wavenumber_cm⁻¹": 147, "zero-point_change_eV": -0.01, "prefactor_THz": {"100 °C": 5.3, "250 °C": 5.5, "400 °C": 5.7}}], "rates": {"100 °C": {"prefactor_THz": 930.0, "log10_of_the_rate_per_second": {"r²SCAN": -2.6, "HSE06": -3.0, "DD-PBE0": -3.4, "HISS": -4.4, "HSE06, relaxed": -3.0}, "range_in_decades": 1.8, "H's_rate_over_D's": 3.1}, "250 °C": {"prefactor_THz": 130.0, "log10_of_the_rate_per_second": {"r²SCAN": 1.6, "HSE06": 1.4, "DD-PBE0": 1.0, "HISS": 0.3, "HSE06, relaxed": 1.4}, "range_in_decades": 1.3, "H's_rate_over_D's": 2.2}, "400 °C": {"prefactor_THz": 58.0, "log10_of_the_rate_per_second": {"r²SCAN": 4.0, "HSE06": 3.8, "DD-PBE0": 3.5, "HISS": 3.0, "HSE06, relaxed": 3.8}, "range_in_decades": 1.1, "H's_rate_over_D's": 1.8}}, "notes": ["Its rates, and H's over D's (in r²SCAN), count the other saddle given too, while the barrier and the prefactor beside them are those of r²SCAN's highest alone. A height over it is from single points at both saddles, as the search left them, with spin tested only at a narrow gap. Relaxed HSE06 takes HSE06's."]}], "notes": ["The search ended while the defect was still finding lower forms, so few of this one's hops were tried."]}, {"charge": "−1", "start": {"hydrogen_is": "H on metal", "hydrogen": [{"nearest_O_Å": 2.409, "its_metals": "Ga at 1.63 Å (3 O), Ga at 1.83 Å (4 O)", "Bader_charge_e": -0.45}]}, "search": "22 relaxations at neighbouring places, 18 NEBs and 17 saddles", "ionising": "It can give electrons to the conduction band, as it becomes a hydroxyl. In r²SCAN the lowest such way found has its top 2.00 eV over the start. That is only an upper bound, and has no rate, since the band lies well over its true edge at this k-point.", "hops": [{"hop": "H moves among the metals", "saddles_on_the_way": 1, "H_moves_Å": [3.66], "film's_change": {"furthest_move": "O by 1.57 Å", "move_over_0.5_Å": "2 O", "bonds_broken": "2 Ga–O", "bonds_made": "3 Ga–O"}, "saddle": {"its_unstable_mode_moves_most": "H", "hydrogen": [{"nearest_O_Å": 2.287, "its_metals": "Ga at 1.77 Å (4 O), Ga at 1.94 Å (4 O)", "Bader_charge_e": -0.47}], "atoms_within_3.5_Å_of_the_moving_H_xyz": "H 0.00 0.00 0.00; Ga 0.50 -0.05 1.70; Ga -1.75 -0.82 0.10; O -0.64 -1.71 1.38; O 0.33 1.87 1.49; O -2.35 0.33 -1.22; O 0.39 1.36 -2.46; Ga 0.30 -3.06 0.38; O 1.45 -1.61 -2.22; Ga -1.41 1.68 -2.27; O -2.77 -0.07 1.52; O -0.74 -2.93 -1.18; O 2.02 -2.50 0.54; O -0.68 0.20 3.19; O 2.20 -0.40 2.46; Ga 1.43 -0.06 -3.07; Ga 1.85 2.76 1.02", "imaginary_wavenumber_cm⁻¹": 174}, "end": {"hydrogen_is": "H on metal", "hydrogen": [{"nearest_O_Å": 2.358, "its_metals": "Ga at 1.64 Å (4 O), Ga at 2.13 Å (4 O)", "Bader_charge_e": -0.5}]}, "end_over_the_start_eV": {"r²SCAN": 0.15, "HSE06": 0.11, "DD-PBE0": 0.13, "HISS": 0.2, "HSE06, relaxed": 0.12}, "barrier_eV": {"r²SCAN": 1.17, "HSE06": 1.2, "DD-PBE0": 1.23, "HISS": 1.32, "HSE06, relaxed": 1.21}, "barrier's_range_across_methods": {"eV": 0.15, "percent_of_their_mean": 13}, "zero-point_change_eV": -0.06, "rates": {"100 °C": {"prefactor_THz": 97.0, "log10_of_the_rate_per_second": {"r²SCAN": -1.8, "HSE06": -2.2, "DD-PBE0": -2.7, "HISS": -3.9, "HSE06, relaxed": -2.3}, "range_in_decades": 2.1, "H's_rate_over_D's": 1.4}, "250 °C": {"prefactor_THz": 71.0, "log10_of_the_rate_per_second": {"r²SCAN": 2.6, "HSE06": 2.3, "DD-PBE0": 2.0, "HISS": 1.1, "HSE06, relaxed": 2.2}, "range_in_decades": 1.5, "H's_rate_over_D's": 1.3}, "400 °C": {"prefactor_THz": 61.0, "log10_of_the_rate_per_second": {"r²SCAN": 5.0, "HSE06": 4.8, "DD-PBE0": 4.6, "HISS": 3.9, "HSE06, relaxed": 4.7}, "range_in_decades": 1.2, "H's_rate_over_D's": 1.2}}}, {"hop": "from H on metal to a hydroxyl", "saddles_on_the_way": 1, "H_moves_Å": [2.08], "film's_change": {"furthest_move": "Ga by 0.86 Å", "move_over_0.5_Å": "2 Ga and 2 O", "bonds_broken": "2 Ga–O", "bonds_made": "3 Ga–O"}, "saddle": {"its_unstable_mode_moves_most": "H", "hydrogen": [{"nearest_O_Å": 1.32, "next_O_Å": 2.6, "between_those_O_Å": 2.85, "nearest_O's_metals": "Ga at 1.94 Å (5 O), Ga at 1.97 Å (4 O), Ga at 2.08 Å (5 O)", "its_metals": "Ga at 1.96 Å (3 O)", "Bader_charge_e": 0.18}], "atoms_within_3.5_Å_of_the_moving_H_xyz": "H 0.00 0.00 0.00; O 0.61 0.26 1.14; Ga -0.74 0.20 -1.81; Ga -1.53 -1.99 -0.01; O 0.12 -2.51 0.68; Ga 0.97 -1.49 1.97; Ga 2.28 1.23 0.94; Ga -0.79 0.59 2.63; O -0.88 2.13 -1.66; O -1.94 1.49 1.45; O 1.95 1.97 -0.88; Ga -1.53 2.59 0.04; O 0.83 0.16 -2.91; O -2.29 -1.36 1.62; O -2.90 -1.00 -0.80; O 3.30 -0.22 0.36; O -0.27 -1.12 3.27", "imaginary_wavenumber_cm⁻¹": 1336}, "end": {"hydrogen_is": "a hydroxyl", "hydrogen": [{"nearest_O_Å": 0.972, "next_O_Å": 2.5, "between_those_O_Å": 2.95, "nearest_O's_metals": "Ga at 1.89 Å (5 O), Ga at 1.97 Å (5 O)", "Bader_charge_e": 0.58}], "trapped_electrons": {"of_the_highest_filled_level": "Ga with 3 O has 23% (and gains 0.78 e), Ga with 4 O has 16% (and gains 0.44 e)", "closest_of_those_metals": "Ga–Ga at 2.60 Å, against 3.51 in the perfect film"}}, "end_over_the_start_eV": {"r²SCAN": 0.7, "HSE06": 0.73, "DD-PBE0": 0.82, "HISS": 1.01, "HSE06, relaxed": 0.74}, "barrier_eV": {"r²SCAN": 1.45, "HSE06": 1.59, "DD-PBE0": 1.73, "HISS": 2.02, "HSE06, relaxed": 1.59}, "barrier's_range_across_methods": {"eV": 0.57, "percent_of_their_mean": 34}, "zero-point_change_eV": -0.14, "rates": {"100 °C": {"prefactor_THz": 910.0, "log10_of_the_rate_per_second": {"r²SCAN": -4.6, "HSE06": -6.5, "DD-PBE0": -8.4, "HISS": -12.3, "HSE06, relaxed": -6.5}, "range_in_decades": 7.7, "H's_rate_over_D's": 4.9}, "250 °C": {"prefactor_THz": 160.0, "log10_of_the_rate_per_second": {"r²SCAN": 0.3, "HSE06": -1.1, "DD-PBE0": -2.5, "HISS": -5.2, "HSE06, relaxed": -1.1}, "range_in_decades": 5.5, "H's_rate_over_D's": 2.4}, "400 °C": {"prefactor_THz": 85.0, "log10_of_the_rate_per_second": {"r²SCAN": 3.1, "HSE06": 2.0, "DD-PBE0": 1.0, "HISS": -1.2, "HSE06, relaxed": 2.0}, "range_in_decades": 4.3, "H's_rate_over_D's": 1.9}}}]}], "note_on_the_runs": "A run of rough relaxations has up to four, with the time of all and the steps of the longest.", "run_times": ["rough r²SCAN relaxations of a search, in our DFT code, 10 runs (181 atoms): 152 to 553 s each on 8 vCPUs (AMD EPYC, Intel Xeon).", "rough r²SCAN bands, with their saddles and descents, in our DFT code, 74 runs (181 atoms): 97 to 2,423 s each on 8 vCPUs (AMD EPYC, AMD EPYC 9755, Intel Xeon).", "rough r²SCAN relaxations of a search, in our DFT code, 4 runs (181 atoms): 483 to 586 s each on 4 vCPUs (AMD EPYC).", "a rough r²SCAN saddle and its descents, in our DFT code, 2 runs (181 atoms): 803 to 1,223 s each on 4 vCPUs (Intel Xeon).", "r²SCAN saddle search and single point, in our DFT code, 7 runs (181 atoms): 213 to 491 s each on 8 vCPUs (AMD EPYC, AMD EPYC 9755, Intel Xeon).", "single points in HSE06, DD-PBE0, HISS, with the search for lower states, in our DFT code, 8 runs (181 atoms): 37 to 48 s each on one H100.", "HSE06 saddle search and single point, in our DFT code, 4 runs (181 atoms): 25 to 35 s each on one H100.", "r²SCAN relaxation and single point, in our DFT code, 6 runs (181 atoms): 169 to 350 s each on 8 vCPUs (AMD EPYC, AMD EPYC 9755).", "HSE06 relaxation and single point, in our DFT code, 4 runs (181 atoms): 21 to 24 s each on one H100.", "the whole cell's rough r²SCAN force constants, by finite differences, in our DFT code, 8 runs (181 atoms): 178 to 235 s each on one H100.", "single points in HSE06, DD-PBE0, HISS, with the search for lower states, in our DFT code, 4 runs (181 atoms): 45 to 49 s each on one H200.", "HSE06 saddle search and single point, in our DFT code, 2 runs (181 atoms): 27 to 32 s each on one H200.", "HSE06 relaxation and single point, in our DFT code, 2 runs (181 atoms): 19 to 28 s each on one H200.", "the whole cell's rough r²SCAN force constants, by finite differences, in our DFT code, 3 runs (181 atoms): 190 to 214 s each on one H200.", "single points in r²SCAN, HSE06, DD-PBE0, HISS, with the search for lower states, in our DFT code, 6 runs (181 atoms): 41 to 60 s each on one H100."]}